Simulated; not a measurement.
{"material": "amorphous Si₆₅La₃₅ oxynitride with 43% N", "nominal_atomic_percent": {"La": 13.99, "N": 25.81, "O": 34.22, "Si": 25.98}, "how_its_cells_were_made": "The learned potential PET-MAD-S 1.6 cooled 6 melts of about 100 atoms (starting temperature 3800 to 4400 K) at 84 to 96 K/ps, with its pressure corrected to DFT's, to 45% of their starting temperature, and then to 300 K in a few ps. VASP, in r²SCAN+rVV10 without spin, then relaxed each glass's atoms and volume at 0 K. Springs kept the hot anions from pairing. So fast a quench leaves more disorder than a real glass has, and the composition may really crystallise or unmix.", "cell": "Number 1 of 6. One cell's values scatter about the glass's.", "atoms_in_the_cell": {"La": 14, "N": 26, "O": 34, "Si": 26}, "structure": {"method": "A learned potential's quench, last relaxed in r²SCAN+rVV10 by our DFT code.", "cubic_cell_side_angstrom": 11.033, "positions_angstrom": {"La": [[10.65, 9.14, 5.63], [4.6, 1.22, 8.3], [0.26, 7.46, 1.61], [8.13, 6.25, 6.81], [4.19, 9.0, 5.97], [1.02, 2.67, 10.07], [2.47, 4.59, 2.07], [8.61, 1.83, 7.33], [5.94, 3.43, 3.69], [10.58, 10.98, 1.7], [7.14, 3.12, 10.93], [7.96, 7.37, 10.64], [2.29, 9.63, 9.49], [1.81, 5.34, 7.17]], "N": [[3.86, 9.82, 3.78], [4.63, 6.76, 1.7], [2.22, 0.97, 8.82], [9.11, 4.74, 3.94], [8.26, 0.54, 0.61], [5.97, 5.04, 5.69], [3.79, 5.33, 10.6], [5.91, 0.19, 2.08], [0.27, 1.58, 6.47], [8.26, 10.45, 6.35], [9.38, 8.91, 1.32], [2.39, 7.64, 0.16], [6.81, 8.39, 8.08], [2.17, 2.38, 1.4], [1.9, 2.42, 4.28], [6.67, 8.55, 2.09], [4.42, 9.93, 8.3], [8.3, 10.59, 3.37], [9.46, 3.9, 10.44], [9.27, 5.95, 1.42], [6.65, 5.48, 10.85], [6.39, 9.75, 10.52], [8.84, 10.06, 9.13], [0.48, 10.21, 7.8], [4.12, 1.54, 3.76], [7.84, 2.42, 2.51]], "O": [[5.97, 10.73, 4.84], [2.87, 0.72, 6.27], [4.89, 2.9, 9.96], [1.92, 9.18, 5.24], [3.99, 4.99, 3.94], [10.19, 2.14, 4.05], [9.24, 6.3, 9.02], [0.39, 9.32, 3.28], [0.18, 4.51, 8.52], [7.62, 1.68, 5.1], [10.48, 6.48, 5.69], [8.71, 4.17, 7.76], [2.67, 3.76, 8.73], [5.14, 4.07, 1.57], [7.08, 1.1, 9.28], [8.67, 7.59, 3.61], [0.64, 5.1, 0.53], [2.43, 8.15, 2.66], [6.28, 2.72, 7.27], [10.25, 1.29, 9.15], [9.24, 8.21, 7.16], [4.84, 4.8, 8.08], [4.02, 3.08, 6.12], [5.38, 7.32, 4.34], [2.44, 7.01, 8.63], [3.61, 6.62, 6.04], [10.27, 3.39, 1.87], [0.64, 5.76, 3.39], [0.25, 4.09, 5.45], [4.21, 9.4, 1.01], [0.22, 10.33, 10.56], [6.89, 5.89, 2.87], [1.86, 0.06, 2.82], [4.72, 7.71, 9.79]], "Si": [[4.08, 4.16, 9.4], [8.53, 6.03, 2.91], [0.39, 2.47, 5.1], [8.32, 8.95, 2.6], [9.26, 3.13, 3.13], [3.3, 6.86, 9.99], [9.68, 4.73, 8.98], [2.49, 1.59, 2.81], [5.38, 3.94, 6.81], [10.14, 4.62, 0.77], [2.14, 9.55, 3.62], [5.55, 8.96, 9.08], [4.66, 5.95, 5.04], [8.17, 9.34, 7.66], [7.7, 10.91, 10.18], [5.8, 9.77, 1.12], [3.45, 8.0, 1.41], [10.67, 5.34, 4.58], [5.87, 7.2, 2.77], [4.93, 11.03, 3.56], [7.6, 0.07, 4.96], [7.58, 0.74, 2.13], [5.21, 5.43, 0.63], [1.37, 0.67, 7.38], [3.24, 1.93, 5.22], [10.47, 10.71, 9.13]]}}, "density": {"method": "The volume that VASP's r²SCAN+rVV10 gave after the learned potential's quench.", "known_error": "It was 4% from the measured density (root mean square) in 45 oxide glasses and dense films.", "g_per_cm3": 4.43}, "thermal_conductivity": {"method": "Calculated by the harmonic theory of Allen and Feldman, in r²SCAN+rVV10 without spin, by our plane-wave PAW DFT code. That relaxed the cell's atoms again at its volume, to 0.003 eV/Å, and found its force constants by perturbation theory, at 500 eV and Γ. They were interpolated to 4×4×4 wavevectors, with the long-ranged forces of the Born charges. A mode's diffusivity sums its couplings to the others by the heat flux, and we gave that sum's delta function a Gaussian's standard deviation of 1.4 meV, which is four spacings of the lower half of the modes. The modes have Bose–Einstein statistics, and the structure is frozen at every temperature. Anharmonicity, the long free paths of sound waves, any electrons' heat and a film's interfaces are left out.", "known_error": "It usually reads low, and it failed its check on films. For about 55 bulk oxide glasses at room temperature, it gave a median 0.8 of the measured value, and 0.65 to 1.1 for eight in ten. About a quarter of those were measured as diffusivities, which we multiplied by our own heat capacities. For 19 oxide and nitride films the median was 0.8 too, but that range was 0.5 to 1.6, and it predicted the changes between one laboratory's films no better than assuming none. In–Zn and In–Ga–Zn oxides read 0.45 to 0.75, and no oxide of Hf or Zr could be checked. Other temperatures are nearly unchecked, and the cold values can be much lower still, as Si₃N₄'s was at 100 K.", "at_300_k_w_per_m_k": 0.69, "along_x_y_and_z_at_300_k_w_per_m_k": [0.677, 0.669, 0.723], "by_temperature_w_per_m_k": {"100 K": 0.322, "150 K": 0.457, "200 K": 0.558, "250 K": 0.633, "300 K": 0.69, "400 K": 0.767, "500 K": 0.813, "600 K": 0.843}}, "dielectric_response": {"method": "Perturbation theory in r²SCAN+rVV10 by our DFT code, on a shifted 2×2×2 mesh, with the ions' part from the harmonic modes at Γ. One soft mode can dominate that part in a cell.", "known_error": "These weren't themselves checked against measurements. In 356 oxide cells both constants were a median 2% above those of a method in VASP, whose static constant erred by about 25% against measured oxides. That one was 1.6 to 1.8 times too high for five of nine films with much La or Zr, and only 0.4 to 0.6 of the four highest measured constants, those of Nb₂O₅, SrTa₂O₆, LaLuO₃ and a bismuth borate.", "electronic_dielectric_constant": 3.9, "static_dielectric_constant": 13.7, "mean_born_charges_e": {"La": 4.07, "N": -2.53, "O": -2.16, "Si": 3.16}}, "run_times": ["r²SCAN+rVV10 relaxation, perturbation theory with a field and Allen–Feldman sums in our DFT code (100 atoms): 495 s on 16 vCPUs (AMD EPYC)."]}